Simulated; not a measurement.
{"what": "Decomposition of Al(N(CH3)2)3 in the gas", "formula": "AlC6H18N3", "about": "The first step by which one uncharged molecule falls into two, in the gas, which competes with atomic layer deposition. Routes of several steps, chains of radicals, reactions between molecules and those on surfaces weren't searched, and any of them can be far faster. The molecule is a precursor, a co-reactant or a possible by-product of a cycle that deposits a conductor, and may never have been made. Formulas show which atoms are joined, and no multiple bonds.", "method": {"program": "The DFT code, in Gaussian basis sets, with all electrons and scalar relativity (X2C), but for the values that are marked as in plane waves.", "search": "The learned potential OrbMol-v2 searched each species' shapes, conformers and spins. It also ranked the breaking of every bond outside a ring, and the usual eliminations, in which an atom or group moves through a ring of up to six to another that then leaves. It sought the saddles of up to six with low products. DFT followed the loss of each ligand from a metal, and what the potential found likeliest of the rest. Retro-ene steps, those that break two bonds of a ring, and most within one alkyl group weren't searched.", "structures": "The lowest few forms of each low spin, and the saddles, were relaxed in PBE0-D3(BJ), which also gave the harmonic vibrations. That used x2c-TZVPPall on C and H, and the energies' basis on other atoms.", "energies": "Single points on those structures, each with a search for lower electronic states, in x2c-TZVPPall (quadruple zeta from K on) with added diffuse functions, and with no counterpoise correction. Open shells are unrestricted, and so is a singlet where that lowers it. Each species has the spin that is lowest in ωB97M-V, which is the main method, and a saddle has the molecule's. ωB97M(2) is a double hybrid, which can fail badly for a partly filled d shell.", "CCSD(T)": "On restricted Hartree–Fock orbitals, in x2c-TZVPPall, plus MP2's change on going to x2c-QZVPPall with added diffuse functions. Hf to Hg instead have cc-pwCVTZ-PP and cc-pwCVQZ-PP, with core potentials. The valence is correlated, with any shells just under it. It isn't extrapolated to a complete basis.", "plane_waves": "Four functionals that are used on metals' surfaces are shown for comparison, and enter no rate. They are PAW single points on the same structures and spins, with 10 Å or more between periodic images, and cutoffs centred on 510 or 570 eV. RPBE has no dispersion, and optB88-vdW is close kin to rev-vdW-DF2, so their agreement shows little.", "thermal_terms": "An ideal gas of rigid rotors with unscaled harmonic vibrations, in one conformer. The entropy of modes under about 100 cm⁻¹ is damped by Grimme's formula. All the methods share these terms, and the spin–orbit shift.", "charges_and_bond_orders": "Intrinsic charges come from the DFT code's own form of intrinsic atomic orbitals, and bond orders are Wiberg–Mayer indices in similar orbitals.", "rates": "A channel with a saddle has transition-state theory's rate, with no tunnelling. One without is a rough ceiling, as no path was calculated: the equilibrium constant, times the rate at which its products would rejoin at every collision of hard spheres 5 Å across. That ceiling and kT/h cap every channel. A barrier to rejoining, a change of spin or the need to line up can make the real rate lower by powers of ten. Each is then slowed to 100 Pa of N2 by Lindemann and Hinshelwood's formula, with strong collisions and harmonic states. They're forward rates alone, and an error of 10 kJ/mol changes one 8-fold at 300 °C. The shared entropies' error can be tenfold too, and isn't in the spread."}, "check_against_measurements": "A check on 9 measured activation energies (of β-hydride elimination from alkyls of B, Al and Ga, and of the decay of SiH4, Si2H6 and GeH4) missed its marks, as only 5 gave a saddle in PBE0. With ωB97M-V added for such saddles, 9 of the same cases give one, and ωB97M-V is off by a mean of 10 kJ/mol (6.3%), and most on Si2H6, whose saddle lies under its products. Its changes between like molecules are 83% off, and too few are clear for a verdict. On 36 measured main-group bond enthalpies (nearly all to H, halogens or alkyls, and none of them to Ga or In), ωB97M-V is off by a mean of 10 kJ/mol (3.1%), and passes the marks that were set beforehand. On 19 measured enthalpies of splitting dimers (halides of Li, Na, K, Al, Ga, In, Sn and Fe, and Al2Me6), ωB97M-V is off by a mean of 5 kJ/mol (3.1%), and passes the marks that were set beforehand. Its cases on iron's chlorides hadn't all given a value. Those had too few cases like this molecule's fastest channel to check it. Against 5 measured rates of silanes' and aluminium alkyls' eliminations at high pressure, the rates were off by a mean factor of 18.1 in ωB97M-V, 19.8 in PBE0-D3(BJ) and 86.0 in r²SCAN-D4. As free-energy barriers, in ωB97M-V, 8 differences between them of over 0.2 eV (0.68 on average) were 29% off, and 100% had the right sign. So ωB97M-V missed our pass mark (tenfold, with differences under 50% off and 85% right in sign). No transition metal's rate was checked, nor the slowing at low pressure.", "searched": {"starts_of_the_molecule": 36, "channels_ranked_by_the_learned_potential": 6, "saddles_sought": 3, "saddles_that_it_found": 2}, "doubts": ["These are the rates of the route through single Al(N(CH3)2)3 alone, and neither the vapour's rate nor a ceiling on it: at 300 °C it's mostly oligomers, which may decompose far faster by themselves.", "Some of these results are doubtful; see the notes after them."], "channels": [{"reaction": "Al(N(CH3)2)3 → AlH(N(CH3)2)2 + CH3NCH2", "how": "H moves from C to Al through a ring of 4 atoms, and the bond between that Al and N breaks", "products_less_the_molecule": {"enthalpy_at_298_K_kJ_per_mol": {"ωB97M-V": 168.2, "PBE0-D3(BJ)": 175.6, "r²SCAN-D4": 172.1, "ωB97M(2)": 165.9, "CCSD(T)": 164.9}, "agreement": "They agree on its sign, and span 11 kJ/mol, or 6% of ωB97M-V's.", "the_same_in_plane_waves": {"rev-vdW-DF2": 153.8, "r²SCAN+rVV10": 174.3, "optB88-vdW": 154.8, "RPBE": 117.3}, "PBE0-D3(BJ)_entropy_at_298_K_and_1_bar_J_per_mol_K": 185}, "saddle": {"notes": "It's the lowest of 32 tries with the learned potential, refined in PBE0-D3(BJ). Only the potential's own saddle, which lies close by, was followed downhill to both sides.", "over_the_molecule": {"enthalpy_at_298_K_kJ_per_mol": {"ωB97M-V": 181.4, "PBE0-D3(BJ)": 174.4, "r²SCAN-D4": 165.6, "ωB97M(2)": 185.1, "CCSD(T)": 184.6}, "agreement": "They agree on its sign, and span 20 kJ/mol, or 11% of ωB97M-V's.", "the_same_in_plane_waves": {"rev-vdW-DF2": 157.6, "r²SCAN+rVV10": 165.1, "optB88-vdW": 157.6, "RPBE": 157.4}, "PBE0-D3(BJ)_entropy_at_298_K_and_1_bar_J_per_mol_K": 15}, "in_PBE0-D3(BJ)": {"imaginary_wavenumber_cm⁻¹": 493, "breaking": [{"bond": "C–H", "length_Å": 1.822, "PBE0_order": 0.24}, {"bond": "Al–N", "length_Å": 1.998, "PBE0_order": 0.4}], "forming": [{"bond": "Al–H", "length_Å": 1.71, "PBE0_order": 0.5}], "atoms_Å": "Al 0.000 0.000 0.000; C -2.655 -0.612 0.710; H -2.950 -1.633 1.000; H -3.410 0.070 1.128; H -2.725 -0.546 -0.379; N -1.330 -0.275 1.158; C -1.205 -0.314 2.589; H -1.910 0.378 3.075; H -0.200 -0.020 2.897; H -1.410 -1.315 3.001; C 2.533 1.444 0.433; H 2.140 1.793 -0.527; H 2.593 2.304 1.100; H 3.543 1.051 0.279; N 1.656 0.450 1.023; C 1.961 -0.809 0.823; H 0.901 -1.341 -0.560; H 1.438 -1.566 1.401; H 2.904 -1.120 0.368; C -0.982 2.288 -1.315; H -1.782 2.341 -2.069; H -1.452 2.374 -0.333; H -0.349 3.178 -1.461; N -0.237 1.061 -1.418; C 0.358 0.879 -2.712; H -0.397 0.900 -3.512; H 1.094 1.664 -2.952; H 0.874 -0.082 -2.768"}}, "forward_rate_at_300_°C": {"log10_per_s_in_100_Pa_of_N2": {"ωB97M-V": -2.9, "PBE0-D3(BJ)": -2.2, "r²SCAN-D4": -1.4, "ωB97M(2)": -3.2, "CCSD(T)": -3.2}, "in_ωB97M-V": {"at_high_pressure": {"log10_per_s": -2.9, "Arrhenius_energy_kJ_per_mol": 183, "log10_of_the_prefactor_per_s": 13.8}, "log10_of_the_share_of_10_Pa_of_this_reactant_that_this_step_alone_would_split_at_equilibrium": -0.8}}}, {"reaction": "Al(N(CH3)2)3 → Al(N(CH3)2)2 + N(CH3)2", "how": "a ligand leaves the metal", "products_less_the_molecule": {"enthalpy_at_298_K_kJ_per_mol": {"ωB97M-V": 397.7, "PBE0-D3(BJ)": 364.7, "r²SCAN-D4": 353.7, "ωB97M(2)": 390.3, "CCSD(T)": 390.1}, "agreement": "They agree on its sign, and span 44 kJ/mol, or 11% of ωB97M-V's.", "the_same_in_plane_waves": {"rev-vdW-DF2": 358.6, "r²SCAN+rVV10": 355.5, "optB88-vdW": 361.0, "RPBE": 311.3}, "PBE0-D3(BJ)_entropy_at_298_K_and_1_bar_J_per_mol_K": 207}, "ceiling_on_the_forward_rate_at_300_°C": {"log10_per_s_in_100_Pa_of_N2": {"ωB97M-V": -15.6, "PBE0-D3(BJ)": -12.6, "r²SCAN-D4": -11.6, "ωB97M(2)": -15.0, "CCSD(T)": -14.9}, "in_ωB97M-V": {"at_high_pressure": {"log10_per_s": -15.6, "Arrhenius_energy_kJ_per_mol": 395, "log10_of_the_prefactor_per_s": 20.4}, "log10_of_the_share_of_10_Pa_of_this_reactant_that_this_step_alone_would_split_at_equilibrium": -10.7}}}, {"reaction": "Al(N(CH3)2)3 → Al(CH3NCH2)(N(CH3)2)2 + H", "how": "a covalent bond breaks", "products_less_the_molecule": {"enthalpy_at_298_K_kJ_per_mol": {"ωB97M-V": 375.6, "PBE0-D3(BJ)": 362.6, "r²SCAN-D4": 358.3, "ωB97M(2)": 378.9, "CCSD(T)": 378.9}, "agreement": "They agree on its sign, and span 21 kJ/mol, or 5% of ωB97M-V's.", "the_same_in_plane_waves": {"rev-vdW-DF2": 368.0, "r²SCAN+rVV10": 358.3, "optB88-vdW": 365.4, "RPBE": 346.9}, "PBE0-D3(BJ)_entropy_at_298_K_and_1_bar_J_per_mol_K": 139}, "ceiling_on_the_forward_rate_at_300_°C": {"log10_per_s_in_100_Pa_of_N2": {"ωB97M-V": -16.2, "PBE0-D3(BJ)": -15.0, "r²SCAN-D4": -14.6, "ωB97M(2)": -16.5, "CCSD(T)": -16.5}, "in_ωB97M-V": {"at_high_pressure": {"log10_per_s": -16.2, "Arrhenius_energy_kJ_per_mol": 379, "log10_of_the_prefactor_per_s": 18.3}, "log10_of_the_share_of_10_Pa_of_this_reactant_that_this_step_alone_would_split_at_equilibrium": -11.4}}}, {"reaction": "Al(N(CH3)2)3 → Al(N(CH3)2) + CH3N(CH3)N(CH3)CH3", "how": "an elimination", "products_less_the_molecule": {"enthalpy_at_298_K_kJ_per_mol": {"ωB97M-V": 348.7, "PBE0-D3(BJ)": 347.7, "r²SCAN-D4": 368.6, "ωB97M(2)": 347.1, "CCSD(T)": 355.4}, "agreement": "They agree on its sign, and span 21 kJ/mol, or 6% of ωB97M-V's.", "the_same_in_plane_waves": {"rev-vdW-DF2": 326.3, "r²SCAN+rVV10": 368.8, "optB88-vdW": 337.6, "RPBE": 310.0}, "PBE0-D3(BJ)_entropy_at_298_K_and_1_bar_J_per_mol_K": 167}, "saddle": "In 24 tries the learned potential found no saddle that joins these, which doesn't show that there is none. It has no rate."}], "oligomers": {"Al2(N(CH3)2)6 → 2 Al(N(CH3)2)3": {"enthalpy_at_298_K_kJ_per_mol": {"ωB97M-V": 203.3, "PBE0-D3(BJ)": 201.2, "r²SCAN-D4": 194.8, "ωB97M(2)": 196.7}, "agreement": "They agree on its sign, and span 8 kJ/mol, or 4% of ωB97M-V's.", "the_same_in_plane_waves": {"rev-vdW-DF2": 175.1, "r²SCAN+rVV10": 196.7, "optB88-vdW": 188.3, "RPBE": 72.9}, "PBE0-D3(BJ)_entropy_at_298_K_and_1_bar_J_per_mol_K": 207}, "log10_of_the_share_of_formula_units_that_are_single_in_10_Pa": {"100 °C": {"ωB97M-V": -7.1, "PBE0-D3(BJ)": -7.0, "r²SCAN-D4": -6.5, "ωB97M(2)": -6.6}, "200 °C": {"ωB97M-V": -4.1, "PBE0-D3(BJ)": -4.0, "r²SCAN-D4": -3.6, "ωB97M(2)": -3.7}, "300 °C": {"ωB97M-V": -2.1, "PBE0-D3(BJ)": -2.0, "r²SCAN-D4": -1.7, "ωB97M(2)": -1.8}, "400 °C": {"ωB97M-V": -0.8, "PBE0-D3(BJ)": -0.7, "r²SCAN-D4": -0.5, "ωB97M(2)": -0.5}}}, "these_channels_together": {"conditions": "10 Pa of the vapour in 100 Pa of N2. In ωB97M-V at 300 °C the fastest is Al(N(CH3)2)3 → AlH(N(CH3)2)2 + CH3NCH2, which has the rate of its saddle. The vapour is then mostly oligomers, whose own channels weren't calculated, so this is only the route through the few single molecules, and not the vapour's rate.", "fastest_of_them_at_300_°C": "the same in every method", "log10_of_the_forward_rate_by_way_of_single_molecules_per_s": {"100 °C": {"ωB97M-V": -18.9, "PBE0-D3(BJ)": -17.8, "r²SCAN-D4": -16.1, "ωB97M(2)": -19.0, "CCSD(T)": -19.3}, "200 °C": {"ωB97M-V": -10.5, "PBE0-D3(BJ)": -9.6, "r²SCAN-D4": -8.3, "ωB97M(2)": -10.5, "CCSD(T)": -10.8}, "300 °C": {"ωB97M-V": -5.0, "PBE0-D3(BJ)": -4.3, "r²SCAN-D4": -3.2, "ωB97M(2)": -5.0, "CCSD(T)": -5.3}, "400 °C": {"ωB97M-V": -1.2, "PBE0-D3(BJ)": -0.5, "r²SCAN-D4": 0.4, "ωB97M(2)": -1.2, "CCSD(T)": -1.4}}, "spread_across_methods_in_powers_of_ten": {"100 °C": 3.3, "200 °C": 2.6, "300 °C": 2.1, "400 °C": 1.8}, "°C_at_which_the_forward_rate_by_way_of_single_molecules_reaches_0.01_per_s": {"ωB97M-V": 375, "PBE0-D3(BJ)": 355, "r²SCAN-D4": 330, "ωB97M(2)": 375, "CCSD(T)": 385}, "°C_at_which_Al(N(CH3)2)3 → AlH(N(CH3)2)2 + CH3NCH2_alone_would_split_1%_of_10_Pa_of_its_reactant_at_equilibrium": {"ωB97M-V": 220, "PBE0-D3(BJ)": 240, "r²SCAN-D4": 230, "ωB97M(2)": 215, "CCSD(T)": 210}}, "species": [{"species": "Al(N(CH3)2)3", "spin_in_ωB97M-V": "singlet", "in_PBE0-D3(BJ)": {"ligands": [{"ligand": "N(CH3)2", "count": 3, "distances_Å": {"Al–N": [1.778]}, "summed_bond_order": 0.85, "intrinsic_charge_e": -0.4}], "centre's_charge_e": {"intrinsic": 1.19, "Bader": 2.43}, "dipole_moment_D": 0.0, "highest_filled_level_eV": -5.91, "orbital_gap_eV": 5.6, "zero_point_energy_kJ_per_mol": 649.1, "entropy_at_298_K_J_per_mol_K": 486, "atoms_Å": "Al 0.000 0.000 0.000; C -2.673 -0.807 0.547; H -2.993 -1.850 0.686; H -3.399 -0.175 1.081; H -2.755 -0.578 -0.517; N -1.329 -0.596 1.019; C -1.187 -0.924 2.415; H -1.865 -0.328 3.042; H -0.169 -0.734 2.761; H -1.415 -1.982 2.613; C 2.816 0.400 0.034; H 3.515 -0.144 -0.619; H 2.499 1.300 -0.497; H 3.387 0.721 0.917; N 1.683 -0.410 0.401; C 2.072 -1.587 1.134; H 1.204 -2.201 1.379; H 2.579 -1.334 2.078; H 2.767 -2.213 0.556; C -1.523 1.843 -1.542; H -2.149 1.548 -2.398; H -2.140 1.786 -0.644; H -1.254 2.899 -1.691; N -0.354 1.010 -1.420; C 0.496 1.094 -2.580; H -0.038 0.799 -3.495; H 0.869 2.116 -2.742; H 1.362 0.437 -2.480"}}, {"species": "Al2(N(CH3)2)6", "spin_in_ωB97M-V": "singlet", "in_PBE0-D3(BJ)": {"ligands": [{"ligand": "N(CH3)2", "count": 4, "distances_Å": {"Al–N": [1.803]}, "summed_bond_order": 0.76, "intrinsic_charge_e": -0.44}, {"ligand": "N(CH3)2, bridging", "count": 2, "distances_Å": {"Al–N": [1.964, 1.974]}, "summed_bond_order": 0.96, "intrinsic_charge_e": -0.29}], "distances_from_the_first_centre_to_the_others_Å": [2.794], "first_centre's_charge_e": {"intrinsic": 1.16, "Bader": 2.47}, "atoms_Å": "Al 0.000 0.000 0.000; C -1.902 0.616 -2.025; H -2.487 -0.026 -2.702; H -2.509 0.785 -1.133; H -1.796 1.592 -2.527; N -0.629 0.036 -1.690; C 0.218 -0.070 -2.845; H 0.349 0.898 -3.357; H -0.182 -0.771 -3.594; H 1.217 -0.420 -2.575; C 0.756 2.709 -0.214; H 0.196 3.553 0.220; H 0.331 2.503 -1.199; H 1.790 3.059 -0.363; N 0.696 1.538 0.621; C 1.249 1.788 1.923; H 2.307 2.094 1.872; H 0.717 2.598 2.448; H 1.193 0.898 2.556; C 2.598 -1.181 0.498; H 2.703 -0.350 1.191; H 3.175 -2.033 0.873; H 3.040 -0.876 -0.456; N 1.188 -1.531 0.319; C 1.096 -2.598 -0.688; H 1.661 -2.329 -1.585; H 1.492 -3.542 -0.301; H 0.062 -2.759 -0.992; Al 0.116 -2.051 1.893; C -1.103 -4.578 0.974; H -0.502 -5.424 0.604; H -1.405 -3.996 0.103; H -2.020 -5.010 1.405; N -0.382 -3.787 1.932; C 0.007 -4.603 3.057; H 0.630 -5.456 2.747; H 0.580 -4.020 3.780; H -0.866 -5.022 3.581; C 2.137 -1.303 3.912; H 2.845 -1.377 3.089; H 2.300 -0.327 4.397; H 2.417 -2.070 4.652; N 0.780 -1.461 3.467; C -0.123 -1.452 4.591; H -1.143 -1.702 4.287; H -0.159 -0.471 5.091; H 0.168 -2.188 5.357; C -1.808 0.128 2.252; H -0.999 0.578 2.822; H -2.376 0.929 1.768; H -2.478 -0.385 2.948; N -1.280 -0.806 1.251; C -2.412 -1.485 0.608; H -2.867 -2.217 1.282; H -2.094 -1.994 -0.302; H -3.181 -0.763 0.321"}}, {"species": "Al(N(CH3)2)2", "spin_in_ωB97M-V": "doublet", "in_PBE0-D3(BJ)": {"ligands": [{"ligand": "N(CH3)2", "count": 2, "distances_Å": {"Al–N": [1.789]}, "summed_bond_order": 0.92, "intrinsic_charge_e": -0.38}], "centre's_charge_e": {"intrinsic": 0.76, "Bader": 1.62}, "atoms_Å": "Al 0.000 0.000 0.000; C 2.858 0.224 -0.053; H 3.509 -0.380 -0.702; H 2.592 1.131 -0.597; H 3.459 0.524 0.817; N 1.680 -0.505 0.349; C 2.001 -1.653 1.159; H 1.092 -2.163 1.488; H 2.569 -1.373 2.058; H 2.608 -2.383 0.606; C -1.526 1.853 -1.519; H -2.120 1.562 -2.397; H -2.159 1.733 -0.636; H -1.299 2.924 -1.621; N -0.325 1.064 -1.400; C 0.508 1.160 -2.575; H -0.045 0.878 -3.482; H 0.880 2.183 -2.728; H 1.372 0.498 -2.498"}}, {"species": "N(CH3)2", "spin_in_ωB97M-V": "doublet", "in_PBE0-D3(BJ)": {"bond_lengths_Å": {"C–H": [1.09, 1.1], "C–N": [1.43]}, "atoms_Å": "C 0.000 0.000 0.000; H 0.303 0.885 -0.580; H 0.842 -0.690 0.051; H -0.813 -0.475 -0.570; N -0.434 0.366 1.310; C -1.540 1.269 1.267; H -2.394 0.826 0.733; H -1.858 1.538 2.274; H -1.280 2.189 0.720"}}, {"species": "Al(CH3NCH2)(N(CH3)2)2", "spin_in_ωB97M-V": "doublet", "in_PBE0-D3(BJ)": {"ligands": [{"ligand": "CH3NCH2", "count": 1, "distances_Å": {"Al–N": [1.801]}, "summed_bond_order": 0.77, "intrinsic_charge_e": -0.43}, {"ligand": "N(CH3)2", "count": 2, "distances_Å": {"Al–N": [1.772]}, "summed_bond_order": 0.87, "intrinsic_charge_e": -0.38}], "centre's_charge_e": {"intrinsic": 1.2, "Bader": 2.43}, "atoms_Å": "Al 0.000 0.000 0.000; C -1.510 -1.682 1.651; H -2.181 -1.822 2.489; H -0.811 -2.461 1.381; N -1.347 -0.427 1.117; C -2.344 0.543 1.519; H -3.347 0.244 1.192; H -2.123 1.521 1.089; H -2.368 0.653 2.610; C 2.494 -0.979 -0.944; H 2.712 -2.037 -1.147; H 2.099 -0.544 -1.864; H 3.453 -0.488 -0.726; N 1.556 -0.835 0.141; C 2.035 -1.434 1.362; H 1.303 -1.321 2.165; H 2.975 -0.974 1.697; H 2.227 -2.509 1.238; C 0.765 2.067 -1.793; H 0.569 3.136 -1.629; H 1.731 1.837 -1.338; H 0.863 1.920 -2.878; N -0.278 1.246 -1.231; C -1.571 1.548 -1.791; H -1.866 2.592 -1.604; H -1.584 1.401 -2.880; H -2.343 0.904 -1.365"}}, {"species": "H", "spin_in_ωB97M-V": "doublet"}, {"species": "AlH(N(CH3)2)2", "spin_in_ωB97M-V": "singlet", "in_PBE0-D3(BJ)": {"ligands": [{"ligand": "N(CH3)2", "count": 2, "distances_Å": {"Al–N": [1.777]}, "summed_bond_order": 0.9, "intrinsic_charge_e": -0.38}, {"ligand": "H", "count": 1, "distances_Å": {"Al–H": [1.579]}, "summed_bond_order": 0.91, "intrinsic_charge_e": -0.23}], "centre's_charge_e": {"intrinsic": 1.0, "Bader": 2.35}, "atoms_Å": "Al 0.000 0.000 0.000; C -2.308 -1.160 1.081; H -3.324 -0.925 0.731; H -2.353 -2.142 1.573; H -2.042 -0.421 1.841; N -1.353 -1.152 0.000; C -1.649 -2.156 -0.989; H -0.871 -2.202 -1.751; H -1.718 -3.153 -0.532; H -2.607 -1.968 -1.495; C 0.725 -0.006 -2.797; H 0.744 0.886 -3.438; H 1.460 -0.713 -3.208; H -0.264 -0.456 -2.898; N 1.005 0.335 -1.426; C 2.258 1.038 -1.291; H 2.433 1.323 -0.250; H 3.110 0.423 -1.614; H 2.272 1.956 -1.894; H 0.325 0.769 1.341"}}, {"species": "CH3NCH2", "spin_in_ωB97M-V": "singlet", "in_PBE0-D3(BJ)": {"bond_lengths_Å": {"C–H": [1.09, 1.1], "C–N": [1.26, 1.44]}, "atoms_Å": "C 0.000 0.000 0.000; H 0.490 0.944 -0.275; H -1.029 0.052 0.350; N 0.572 -1.117 -0.072; C 1.933 -1.149 -0.540; H 2.561 -1.608 0.227; H 1.991 -1.792 -1.421; H 2.336 -0.158 -0.790"}}, {"species": "Al(N(CH3)2)", "spin_in_ωB97M-V": "singlet", "in_PBE0-D3(BJ)": {"ligands": [{"ligand": "N(CH3)2", "count": 1, "distances_Å": {"Al–N": [1.804]}, "summed_bond_order": 0.97, "intrinsic_charge_e": -0.4}], "centre's_charge_e": {"intrinsic": 0.4, "Bader": 0.82}, "atoms_Å": "Al 0.000 0.000 0.000; C -0.266 -2.229 -1.780; H -0.390 -2.722 -0.809; H 0.579 -2.713 -2.288; H -1.168 -2.440 -2.371; N -0.053 -0.814 -1.609; C 0.113 -0.119 -2.860; H -0.770 -0.219 -3.506; H 0.274 0.951 -2.689; H 0.977 -0.494 -3.426"}}, {"species": "CH3N(CH3)N(CH3)CH3", "spin_in_ωB97M-V": "singlet", "in_PBE0-D3(BJ)": {"bond_lengths_Å": {"C–H": [1.09, 1.1], "C–N": [1.44, 1.45], "N–N": [1.42]}, "atoms_Å": "C 0.000 0.000 0.000; H 0.943 -0.429 0.379; H -0.235 0.871 0.615; H 0.154 0.322 -1.029; N -1.109 -0.918 0.046; C -1.412 -1.346 1.396; H -1.725 -0.476 1.975; H -2.241 -2.055 1.388; H -0.559 -1.810 1.916; N -0.930 -1.963 -0.891; C -2.203 -2.443 -1.366; H -2.786 -2.981 -0.598; H -2.035 -3.134 -2.195; H -2.793 -1.600 -1.721; C -0.066 -3.041 -0.456; H -0.508 -3.676 0.328; H 0.159 -3.675 -1.314; H 0.878 -2.638 -0.084"}}], "relaxed_again_in_plane_waves": {"method": "From the same search, relaxed in rev-vdW-DF2 with the spin held, and with vibrations by finite differences. Its entropy is harmonic, at 1 bar, with softer modes raised to 50 cm⁻¹.", "species": [{"species": "Al(N(CH3)2)3", "in_rev-vdW-DF2": {"spin": "singlet", "entropy_at_298_K_J_per_mol_K": 497, "wavenumbers_cm⁻¹_(imaginary_as_negative)": "60 60 101 102 102 102 171 179 179 244 245 249 251 251 252 284 293 293 311 384 384 524 687 688 986 986 988 1056 1057 1057 1083 1083 1084 1129 1129 1131 1156 1164 1165 1259 1271 1271 1394 1398 1399 1420 1420 1423 1423 1423 1428 1433 1438 1438 1454 1454 1455 1472 1473 1474 2849 2849 2849 2854 2854 2860 2871 2871 2871 2882 2882 2883 2994 2995 2995 2998 2999 2999"}}, {"species": "Al2(N(CH3)2)6", "in_rev-vdW-DF2": {"spin": "singlet", "entropy_at_298_K_J_per_mol_K": 795, "wavenumbers_cm⁻¹_(imaginary_as_negative)": "32 36 43 64 65 71 81 99 108 116 121 132 150 155 165 175 178 180 185 193 205 209 219 222 227 233 241 247 256 261 264 275 280 284 290 294 301 311 322 332 352 360 391 395 416 420 465 500 506 538 599 618 648 664 894 916 970 973 975 983 1023 1028 1053 1058 1058 1060 1080 1082 1084 1084 1085 1086 1090 1103 1126 1127 1128 1129 1148 1150 1150 1152 1160 1162 1214 1218 1252 1255 1257 1260 1389 1390 1391 1397 1397 1398 1412 1414 1416 1417 1419 1420 1421 1424 1424 1426 1427 1428 1431 1435 1438 1440 1445 1448 1449 1451 1454 1455 1456 1458 1465 1467 1471 1472 1472 1474 2820 2821 2825 2828 2831 2834 2834 2836 2839 2840 2842 2845 2850 2852 2854 2860 2900 2907 2915 2918 2945 2953 2967 2970 2970 2978 2980 2981 2993 3007 3011 3019 3028 3030 3050 3053"}}]}, "notes_on_the_results": {"doubts": ["The splitting of Al2(N(CH3)2)6 isn't counted as decomposition. In ωB97M-V, under 0.1% of the formula units in 10 Pa are single Al(N(CH3)2)3 at 100 °C, and 16.8% at 400 °C. The total lacks their reactions with each other, and the oligomers' own channels."]}, "run_times": ["search over shapes, conformers and spins, with the learned potential OrbMol-v2, 3 runs (27 to 56 atoms): 91 to 1,212 s each on 16 vCPUs (AMD EPYC, Intel Xeon).", "rev-vdW-DF2 relaxations and vibrations in plane waves, in the DFT code (28 atoms): 1,227 s on 16 vCPUs (AMD EPYC).", "single points in four functionals in plane waves, in the DFT code, 4 runs (20 to 28 atoms): 62 to 117 s each on 16 vCPUs (AMD EPYC).", "rev-vdW-DF2 relaxations and vibrations in plane waves, in the DFT code (56 atoms): 2,373 s on 32 vCPUs (AMD EPYC).", "single points in four functionals in plane waves, in the DFT code, 2 runs (56 atoms): 65 to 73 s each on 32 vCPUs (AMD EPYC).", "PBE0-D3(BJ) relaxations and vibrations, in the DFT code (28 atoms): 124 s on 16 vCPUs (AMD EPYC).", "single points in four functionals, with PBE0's charges and bond orders, in the DFT code, 2 runs (28 atoms): 64 to 71 s each on 16 vCPUs (AMD EPYC).", "survey of the ways to fall apart, with the learned potential OrbMol-v2 (28 atoms): 50 s on 16 vCPUs (Intel Xeon).", "CCSD(T) in a triple-zeta basis, and MP2 in a quadruple-zeta one, in the DFT code, 3 runs (27 to 28 atoms): 29 to 56 s each on one H200.", "PBE0-D3(BJ) relaxations and vibrations, in the DFT code (56 atoms): 645 s on 32 vCPUs (AMD EPYC).", "single points in four functionals, with PBE0's charges and bond orders, in the DFT code (56 atoms): 302 s on 32 vCPUs (AMD EPYC).", "search over shapes, conformers and spins, with the learned potential OrbMol-v2, 6 runs (8 to 20 atoms): 14 to 100 s each on 4 vCPUs (AMD EPYC, Intel Xeon).", "PBE0-D3(BJ) relaxations and vibrations, in the DFT code, 4 runs (18 to 27 atoms): 46 to 326 s each on 8 vCPUs (AMD EPYC).", "single points in four functionals, with PBE0's charges and bond orders, in the DFT code, 4 runs (18 to 27 atoms): 43 to 88 s each on 8 vCPUs (AMD EPYC).", "CCSD(T) in a triple-zeta basis, and MP2 in a quadruple-zeta one, in the DFT code, 3 runs (18 to 20 atoms): 86 to 1,030 s each on 16 vCPUs (AMD EPYC).", "single points in four functionals in plane waves, in the DFT code, 7 runs (1 to 27 atoms): 69 to 260 s each on 8 vCPUs (AMD EPYC).", "PBE0-D3(BJ) relaxations and vibrations, in the DFT code, 4 runs (1 to 10 atoms): 3 to 49 s each on 4 vCPUs (AMD EPYC).", "single points in four functionals, with PBE0's charges and bond orders, in the DFT code, 4 runs (1 to 10 atoms): 4 to 70 s each on 4 vCPUs (AMD EPYC).", "CCSD(T) in a triple-zeta basis, and MP2 in a quadruple-zeta one, in the DFT code, 3 runs (8 to 10 atoms): 12 to 25 s each on 8 vCPUs (AMD EPYC).", "CCSD(T) in a triple-zeta basis, and MP2 in a quadruple-zeta one, in the DFT code (1 atoms): 2 s on 4 vCPUs (AMD EPYC).", "search for a saddle point, with the learned potential OrbMol-v2, 3 runs (28 atoms): 272 to 509 s each on 16 vCPUs (AMD EPYC).", "single points in four functionals in plane waves, in the DFT code, in which at least one calculation stopped for want of memory (20 atoms): 61 s on 8 vCPUs (AMD EPYC).", "PBE0-D3(BJ) saddle search and vibrations, in the DFT code (28 atoms): 75 s on 16 vCPUs (AMD EPYC)."]}